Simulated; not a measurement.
{"formula": "ZnO", "space_group": "P6_3mc", "property": "a dopant's or impurity's charge states, levels and formation energy", "of": {"defect": "In on Zn's site"}, "series": ["Guests on Zn's site in ZnO (P6_3mc)", "In on Zn's site in different crystals"], "results": {"r²SCAN": {"method": {"name": "r²SCAN supercell at one k-point, searched from several starting structures in PBEsol, corrected for its size, and set against HSE06's band edges, with the energies of the states that are stable or nearly so from a larger supercell of 140 atoms", "program": "VASP 6.6.1 for the supercells and the alignment of the band edges, and our DFT code for the host's permittivities, gap in HSE06 and competing phases, with our own scripts for the search, the relaxations and the size correction", "known_error": "As it's run here, 16 levels of single donors were 0.12 eV from measured ones on average, or 39% of their mean depth. It gave no value for 4 more, which may be the harder ones. The tests of the method as it's run here weren't blind: the calculation, and our rules for which values count, were refined after results on those cases had been seen, though nothing was fitted to them. With earlier builds and no larger supercell, a blind test missed our pass mark on 20 donors, whose depths were 0.15 eV from measured ones on average (75% of the mean depth). Formation energies were checked only for 8 interstitial 3d metals in Si, and were 0.43 eV (16%) from measured ones on average, and mostly too low.", "formation_energies": "They are VASP's, all lowered by 0.08 eV, which is our DFT code's difference from it on single points at a charge of +1, each with its own elements. That is because VASP's PAW files here are lighter."}, "values": {"host_band_gap_in_HSE06_eV": 2.54, "stable_charges": [1, 0], "further_charges_may_be_stable": true, "transition_levels": [{"charges": "+1/0", "rests_on": "a hydrogen-like model with r²SCAN's band mass", "above_valence_band_eV": 2.51, "below_conduction_band_eV": 0.03, "kind": "shallow donor"}], "formation_energy_with_fermi_level_at_valence_band_top_eV": {"+1": -2.0, "0": 0.51}, "formation_energy_with_fermi_level_in_mid_gap_eV": -0.73, "growth_for_these_energies": {"favours_the_defect": "most", "chemical_potentials_from_elements_at_0_K_eV": {"In": -0.02, "Zn": -0.21}, "in_equilibrium_with": ["solid InO from Alexandria"]}}, "bader_charges": {"method": "Bader's partition of r²SCAN's density in our DFT code, on VASP's structures and spins, in units of e. They are usually much smaller than formal charges.", "by_the_cell's_charge": {"+1": {"guest": 1.84, "atom_that_it_replaces": 1.29, "nearest_neighbours": [{"element": "O", "count": 4, "mean_charge": -1.28, "in_the_perfect_crystal": -1.29}]}}}, "second_code": {"method": "Our DFT code repeated the stable states in r²SCAN as single points on VASP's structures and spins, with its own PAW files and its own energies of the elements. It then searched each for a lower electronic state, with the spin free and the atoms held. The structures, the band edges, any change in a larger supercell and any hydrogen-like estimate are taken from the first calculation, so those aren't checked.", "formation_energy_from_the_elements_in_mid_gap": {"VASP_eV": -0.46, "dft_eV": -0.54, "difference_as_percent": -16.6}, "search_by_charge": {"+1": "It found no state more than 0.05 eV lower."}}}, "HSE06": {"method": {"name": "HSE06 supercell at one k-point, with the atoms relaxed from where r²SCAN left them after a search in PBEsol, and corrected for its size, with r²SCAN's changes of energy in a larger supercell of 140 atoms", "program": "Our DFT code, after the semilocal runs in VASP 6.6.1, with our own scripts for the search, the relaxations and the size correction", "known_error": "As it's run here, 19 levels of single donors were 0.10 eV from measured ones on average, or 32% of their mean depth. It gave no value for 1 more, which may be the harder ones. The tests of the method as it's run here weren't blind: the calculation, and our rules for which values count, were refined after results on those cases had been seen, though nothing was fitted to them. With an earlier build of VASP, no larger supercell and the atoms held, a blind test missed our pass mark on 20 donors, whose depths were 0.13 eV from measured ones on average (59% of the mean depth)."}, "values": {"host_band_gap_eV": 2.54, "stable_charges": [1, 0], "further_charges_may_be_stable": true, "transition_levels": [{"charges": "+1/0", "rests_on": "a hydrogen-like model with r²SCAN's band mass", "above_valence_band_eV": 2.51, "below_conduction_band_eV": 0.03, "kind": "shallow donor"}]}}, "DD-RSH-CAM": {"method": {"name": "DD-RSH-CAM supercell at one k-point, with the atoms relaxed from where r²SCAN left them after a search in PBEsol, and corrected for its size, with r²SCAN's changes of energy in a larger supercell of 140 atoms", "program": "Our DFT code, after the semilocal runs in VASP 6.6.1, with our own scripts for the search, the relaxations and the size correction", "known_error": "As it's run here, 20 levels of single donors were 0.15 eV from measured ones on average, or 50% of their mean depth, and mostly too deep. The tests of the method as it's run here weren't blind: the calculation, and our rules for which values count, were refined after results on those cases had been seen, though nothing was fitted to them. With an earlier build of VASP, no larger supercell and the atoms held, a blind test missed our pass mark on 17 donors, whose depths were 0.19 eV from measured ones on average (79% of the mean depth)."}, "values": {"host_band_gap_eV": 3.94, "stable_charges": [1, 0], "further_charges_may_be_stable": true, "transition_levels": [{"charges": "+1/0", "rests_on": "a hydrogen-like model with r²SCAN's band mass", "above_valence_band_eV": 3.91, "below_conduction_band_eV": 0.03, "kind": "shallow donor"}]}}}, "agreement": "The functionals r²SCAN, HSE06 and DD-RSH-CAM agree that this defect can turn positive (a donor level), and that it is stable at a charge of +1 and 0. A level counts here however deep it is, and needn't dope the crystal. Further charges may be stable in each. The one level that can be compared is (+1/0): r²SCAN, HSE06 and DD-RSH-CAM make it shallow by the same hydrogen-like model, and differ by under 1% of the gap. These results aren't independent: the hybrids start from r²SCAN's structures and spins, or from each other's, and try no other charge, and r²SCAN takes HSE06's band edges.", "formation_energy_from_the_elements_in_mid_gap": {"about": "The guest comes from its element at 0 K, and any atom that it replaces returns to its own, so no compound limits their chemical potentials. The Fermi level is in the middle of HSE06's gap, and each method has its own lowest charge there. The elements have r²SCAN's structures and magnetic orders in each method, but for weak moments and moves worth under 0.05 eV, and any change that r²SCAN found in a larger supercell is added in each. Unless it's noted otherwise, the r²SCAN and rev-vdW-DF2 values are VASP's, shifted by our DFT code's difference from it on single points in r²SCAN. The HSE06 value comes from the same code and supercells as its levels, with no dispersion forces. The rev-vdW-DF2 value comes from single points in VASP on r²SCAN's structures and spins, at each charge within 0.5 eV of the lowest in r²SCAN. HSE06's and rev-vdW-DF2's formation energies haven't been checked against measurements.", "r²SCAN": {"program": "VASP, shifted towards our DFT code", "charge": 1, "energy_eV": -0.54}, "HSE06": {"program": "our DFT code", "charge": 1, "energy_eV": -0.3, "by_charge_with_fermi_level_at_valence_band_top_eV": {"+1": -1.57}}, "rev-vdW-DF2": {"program": "VASP, shifted towards our DFT code", "charge": 1, "energy_eV": -0.34}, "agreement": {"on_the_sign": "they agree", "spread_eV": 0.24, "spread_as_percent_of_the_mean_size": 61}}, "explaining_quantities": {"about": "These are for the first supercell, and the charges that came out stable, except those whose energy is only an estimate. Each functional relaxes from the last one's structure, and stops once it's predicted to gain under 8 meV more (16 in r²SCAN, after its first step), so distances may be a few hundredths of an Å off its own minimum, or still the last one's. One k-point can split bonds that should be equal, by as much as 6% for a soft centre in a narrow gap, and so a splitting of that size doesn't show a real distortion. A guest's move off its site may be false too. Orbitals are Kohn–Sham ones at the supercell's one k-point, which misses the band edges, and count from that functional's own valence-band top with no correction for the cell's charge, so they aren't transition levels. The nearest atoms needn't all be bonded.", "host_band_edges_on_r²SCAN's_structure_with_the_mean_potentials_aligned": {"r²SCAN": {"valence_band_top_eV": 0.0, "conduction_band_bottom_eV": 1.23}, "HSE06": {"valence_band_top_eV": -0.91, "conduction_band_bottom_eV": 1.63}}, "host_static_permittivity_in_r²SCAN_principal_values": [8.8, 8.8, 9.7], "r²SCAN": {"moments_and_shares": "within VASP's atomic spheres", "nearest_atoms_of_the_replaced_atom_Å": {"O": [1.97, 1.97, 1.97, 1.98]}, "by_charge": {"+1": {"nearest_atoms_Å": {"O": [2.06, 2.06, 2.06, 2.07]}, "guest_off_its_site_Å": 0.01, "largest_move_of_a_host_atom_Å": 0.09, "the_cell's_moment_μB": 0, "highest_filled_orbital": {"eV": -0.15, "percent_on_the_guest": 0}, "lowest_empty_orbital": {"eV": 1.96, "percent_on_the_guest": 5}}}}, "HSE06": {"moments_and_shares": "Hirshfeld's and Voronoi's, in our DFT code", "nearest_atoms_of_the_replaced_atom_Å": {"O": [1.97, 1.97, 1.97, 1.98]}, "by_charge": {"+1": {"nearest_atoms_Å": {"O": [2.04, 2.04, 2.04, 2.06]}, "guest_off_its_site_Å": 0.02, "largest_move_of_a_host_atom_Å": 0.08, "the_cell's_moment_μB": 0, "highest_filled_orbital": {"eV": -0.18, "percent_on_the_guest": 0}, "lowest_empty_orbital": {"eV": 3.23, "percent_on_the_guest": 4}}}}, "DD-RSH-CAM": {"moments_and_shares": "Hirshfeld's and Voronoi's, in our DFT code", "nearest_atoms_of_the_replaced_atom_Å": {"O": [1.97, 1.97, 1.97, 1.98]}, "by_charge": {"+1": {"nearest_atoms_Å": {"O": [2.03, 2.03, 2.03, 2.05]}, "guest_off_its_site_Å": 0.02, "largest_move_of_a_host_atom_Å": 0.07, "the_cell's_moment_μB": 0, "highest_filled_orbital": {"eV": -0.2, "percent_on_the_guest": 0}, "lowest_empty_orbital": {"eV": 4.62, "percent_on_the_guest": 4}}}}}, "structure": {"host": {"relaxed_in": "r²SCAN", "relaxed_by": "our DFT code", "cell": {"a": 3.235, "c": 5.212}, "sites": [["Zn", "2b", "1/3", "2/3", 0], ["O", "2b", "1/3", "2/3", 0.3796]], "starting_structure": "a measured one from the Crystallography Open Database"}, "defect_in_r²SCAN": {"supercell_vectors_Å": [[9.706, 0.0, 0.0], [4.853, 8.406, 0.0], [0.0, 0.0, 10.423]], "the_16_nearest_atoms_from_the_guest_by_charge_Å": {"+1": [["O", 1.69, -0.98, -0.65], ["O", -0.01, 1.95, -0.65], ["O", -1.69, -0.98, -0.65], ["O", -0.01, 0.0, 2.07], ["O", -0.01, -0.01, -3.14], ["Zn", 1.64, -0.96, -2.66], ["Zn", -0.01, 1.9, -2.66], ["Zn", -1.66, -0.96, -2.66], ["Zn", 3.29, 0.0, 0.02], ["Zn", 1.65, 2.85, 0.02], ["Zn", -3.29, 0.01, 0.02], ["Zn", -1.64, -2.86, 0.02], ["Zn", -1.66, 2.85, 0.03], ["Zn", 1.63, -2.86, 0.02], ["Zn", 1.64, -0.96, 2.69], ["Zn", -0.01, 1.9, 2.69]]}}}, "notes": {"on all the methods": ["Charges from +1 to −1 were calculated, in a supercell of 72 atoms whose images lie 9.7 Å apart. There, at one mean-value k-point, away from Γ, VASP relaxed 14 defect structures with PBEsol, and then, with r²SCAN, the best at each charge that the defect held. A relaxation stops, often at its first step in the second functional, once it is predicted to gain under 4 meV more in the first or 8 meV in the second (16 after its first step), and that gain is counted. One that runs out of steps may have up to 50 meV left. The size correction (after Kumagai and Oba) uses a static permittivity of 8.8 to 9.7 by axis. Of the structures in PBEsol, 4 began from random distortions, at a charge of +1. Where PBEsol left other forms near the best there, the lowest few were relaxed in r²SCAN too. That stage found no clearly lower state that is counted.", "At a charge of −1 the extra electrons spread widely from each of the search's usual starting structures that settled in PBEsol, whose conduction band lies too low. So four distorted starting structures were relaxed again at a k-point where that band lies 1.32 eV higher. None gave a settled structure with those electrons localised in the gap. A DX centre isn't ruled out.", "Only the nearest neighbours are listed, so longer bonds may be left out.", "Every value leaves out spin–orbit coupling, which in r²SCAN narrows the host's gap by 0.02 eV (2%).", "The host was relaxed with its symmetry kept. On a coarser k-mesh that both codes took, VASP's gap with the supercell's PAW files differs from our DFT code's in HSE06 by −0.058 eV (−2.3%), and in DD-RSH-CAM by −0.083 eV (−2.1%). The conduction-band bottom is set by our DFT code's gap, so depths below it from VASP's cells would change by as much against VASP's own.", "DD-RSH-CAM's share of exact exchange comes from the electronic permittivity in r²SCAN, and wasn't made self-consistent. Fitted to the screening in the random-phase approximation on r²SCAN's bands, its inverse range is 1.40 Å⁻¹.", "The search can still miss a lower structure. In 91 settled defects of a random sample, twelve further random starting structures at each charge that they held lowered the least energy at some Fermi level by over 0.1 eV in 11, in r²SCAN's first supercell. The median of those falls was 0.4 eV (17% of the gap), and the largest 1.9 eV. Counting unstable charges too, 27 of 424 states fell by over 0.1 eV. This record's values include no such further random structures.", "To scale any error here, 0.1 eV is 3.9% of this crystal's gap in HSE06. The tests and other runs of ours that the methods' notes cite mostly used earlier builds of the programs."], "on r²SCAN": ["Aligned by the mean electrostatic potential, HSE06's valence-band top lies 0.92 eV below r²SCAN's, and its conduction-band bottom 0.40 eV above r²SCAN's, whose gap is 1.23 eV with the supercell's settings. Unless it is said below, a deep level stays put while those edges move, so its depth changes by that edge's shift.", "With r²SCAN, VASP also relaxed the states that are stable or nearly so in a larger supercell, of 140 atoms whose images lie 12.4 Å apart, and corrected them likewise. That changed their energies by −0.04 eV at +1. The results include those changes, while the structures are the first cell's. Any other charge takes the change of the nearest one that was repeated. Counting from the valence-band top, the first cell alone gave (+1/0) shallow, about 0.034 eV from the conduction-band bottom by a hydrogen-like model.", "The level (+1/0) is shallow: no deeper state of its electron was found by a search that began in PBEsol, and a hydrogen-like model with a calculated band mass of 0.2 free-electron masses binds it by roughly 0.034 eV.", "At a charge of +1, it has 4 O at 2.06 Å, where Zn had 4 O at 1.97 Å.", "O₂ is taken as no richer than at 1000 K and 1 bar, and all else is at 0 K. With the Fermi level less than 2.00 eV above the valence-band top its energy is below zero, so it would form until it had pushed the Fermi level back.", "HSE06 often makes so wide a gap too narrow, by a few tenths of an eV or, in the widest, by over 2 eV, so levels may lie further from one edge or both than is given, and one just inside the true gap may be missed. The edges' error also passes into the formation energies of charged states, and of those with a shallow or localised carrier.", "The chemical potentials rest on energies at 0 K in r²SCAN, by our DFT code, of the elements, the host and any competing phases, each relaxed within its symmetry and searched for lower magnetic states in small cells. Those phases were picked from lists of known and predicted crystals by earlier calculations and learned potentials' estimates, so one may have been missed. Unmeasured cells that seem to be only the host with a little of the guest weren't counted.", "The formation energy depends only on the difference between the two chemical potentials, and other pairs may give the same.", "The potentials depend on a compound of which our lists have no measured structure. If it isn't really so stable, the defect would usually cost less."], "on HSE06": ["Our DFT code then relaxed the perfect cell and two of the defect's structures in HSE06, on the same lattice. The perfect cell's atoms moved by up to 0.01 Å, which gained 0.00 eV, and the defect's structures were given the same moves beforehand. The valence-band top and the gap of 2.54 eV are HSE06's by our DFT code for the crystal's own cell, whose atoms were relaxed likewise, but on a k-mesh and with its symmetry kept. That hardly changed the gap.", "At each structure's end our DFT code searched for a lower electronic state, with the net spin free. The atoms were held in that search, so it can miss a state that is lower only once they have moved. For the states that count it found none more than 0.03 eV lower.", "With r²SCAN, VASP also relaxed the states that are stable or nearly so in a larger supercell, of 140 atoms whose images lie 12.4 Å apart, and corrected them likewise. That changed their energies by −0.04 eV at +1. HSE06 wasn't run in that cell, and its energies at those charges are given the same changes. Any other charge takes the change of the nearest one that was repeated.", "As the Fermi level rises through the gap, the defect's charge goes from +1 to 0. (+1/0) is shallow: no deeper state of its electron was found, and a hydrogen-like model with a calculated band mass of 0.2 free-electron masses binds it by roughly 0.034 eV. No negative state was found to be stable in the gap.", "Counting from the valence-band top, the study from r²SCAN's energies, in the same gap, has (+1/0) shallow, about 0.034 eV from the conduction-band bottom by a hydrogen-like model.", "At a charge of +1, it has 4 O at 2.05 Å, where Zn had 4 O at 1.97 Å.", "The defect's own relaxation in HSE06 gained 0.01 eV at +1 and 0.06 eV at 0.", "A shallow level's depth isn't the hybrid's own, since the model takes the mass and permittivity that the study in r²SCAN used. HSE06 often makes so wide a gap too narrow, by a few tenths of an eV or, in the widest, by over 2 eV, so levels may lie further from one edge or both than is given, and one just inside the true gap may be missed."], "on DD-RSH-CAM": ["Our DFT code then relaxed the perfect cell and two of the defect's structures in DD-RSH-CAM, on the same lattice. The perfect cell's atoms moved by up to 0.01 Å, which gained 0.01 eV, and the defect's structures were given the same moves beforehand. The valence-band top and the gap of 3.94 eV are DD-RSH-CAM's by our DFT code for the crystal's own cell, whose atoms were relaxed likewise, but on a k-mesh and with its symmetry kept. That hardly changed the gap. DD-RSH-CAM's share of exact exchange falls from 100% at short range to 23% at long range, which is the inverse of the crystal's electronic permittivity, and is half way between at 0.3 Å.", "At each structure's end our DFT code searched for a lower electronic state, with the net spin free. The atoms were held in that search, so it can miss a state that is lower only once they have moved. For the states that count it found none more than 0.03 eV lower.", "With r²SCAN, VASP also relaxed the states that are stable or nearly so in a larger supercell, of 140 atoms whose images lie 12.4 Å apart, and corrected them likewise. That changed their energies by −0.04 eV at +1. DD-RSH-CAM wasn't run in that cell, and its energies at those charges are given the same changes. Any other charge takes the change of the nearest one that was repeated.", "As the Fermi level rises through the gap, the defect's charge goes from +1 to 0. (+1/0) is shallow: no deeper state of its electron was found, and a hydrogen-like model with a calculated band mass of 0.2 free-electron masses binds it by roughly 0.034 eV. No negative state was found to be stable in the gap.", "Counting from the valence-band top, the study from r²SCAN's energies, in HSE06's gap of 2.5 eV, has (+1/0) shallow, about 0.034 eV from the conduction-band bottom by a hydrogen-like model.", "At a charge of +1, it has 4 O at 2.04 Å, where Zn had 4 O at 1.97 Å.", "The defect's own relaxation in DD-RSH-CAM gained 0.03 eV at +1 and 0.09 eV at 0.", "A shallow level's depth isn't the hybrid's own, since the model takes the mass and permittivity that the study in r²SCAN used. In our tests on oxides of Zn, Cd or main-group metals, DD-RSH-CAM's gap was usually wider than the measured one, in nine of them by 0.7 eV on average. So this gap may be too wide, and levels may lie nearer one edge or both than is given."]}, "run_times": ["HSE06 single point, with a search for lower states, in our DFT code (72 atoms): 217 s on 8 vCPUs (AMD EPYC).", "HSE06 relaxation, with a search for lower states, in our DFT code (72 atoms): 137 s on 8 vCPUs (AMD EPYC).", "HSE06 band edges of the host in our DFT code (4 atoms): 7 s on 16 vCPUs (AMD EPYC).", "HSE06 relaxation of the host's own cell in our DFT code (4 atoms): 24 s on 8 vCPUs (Intel Xeon).", "HSE06 band edges of the host in our DFT code (4 atoms): 31 s on 8 vCPUs (Intel Xeon).", "HSE06 relaxation, with a search for lower states, in our DFT code, 2 runs (72 atoms): 14 to 18 s each on one H200.", "DD-RSH-CAM single point, with a search for lower states, in our DFT code (72 atoms): 311 s on 8 vCPUs (AMD EPYC).", "DD-RSH-CAM relaxation, with a search for lower states, in our DFT code (72 atoms): 222 s on 8 vCPUs (AMD EPYC).", "DD-RSH-CAM band edges of the host in our DFT code (4 atoms): 9 s on 16 vCPUs (AMD EPYC).", "DD-RSH-CAM relaxation of the host's own cell in our DFT code (4 atoms): 46 s on 8 vCPUs (Intel Xeon).", "DD-RSH-CAM band edges of the host in our DFT code (4 atoms): 44 s on 8 vCPUs (Intel Xeon).", "DD-RSH-CAM relaxation, with a search for lower states, in our DFT code, 2 runs (72 atoms): 25 s each on one H200.", "HSE06 single point of a reference in our DFT code, 2 runs (1 to 2 atoms): 26 to 28 s each on 8 vCPUs (AMD EPYC).", "r²SCAN single point, with a search for lower states, in our DFT code, 2 runs (72 atoms): 30 to 37 s each on 8 vCPUs (AMD EPYC).", "r²SCAN single point of a reference in our DFT code, 2 runs (1 to 2 atoms): 4 to 6 s each on 8 vCPUs (AMD EPYC)."]}